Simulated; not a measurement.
{"material": "amorphous Zr₈₃Ga₁₇ oxide", "family": "optical oxide films and glasses", "design": {"base": "Zr", "second": "Ga", "second_percent": 17, "third": null, "third_percent": 0, "fourth": null, "fourth_percent": 0}, "nominal_atomic_percent": {"Ga": 5.83, "O": 65.69, "Zr": 28.47}, "method": "One cell of this glass, which learned potentials quenched from the melt and DFT then relaxed. One cell's values scatter about the glass's. Springs kept the hot anions from pairing. So fast a quench leaves more disorder than a real glass has, and the composition may really crystallise or unmix. VASP then calculated the cells in r²SCAN+rVV10 at one k-point, without spin. A cell counts as relaxed if no force is over 0.15 eV/Å. A learned potential proposes how the ions follow a strain or a field, and directions in which it slides are pinned. That can leave one cell's modulus a fifth too high. The moduli are Voigt's averages, an upper bound. Neighbours are counted within 1.32 times the cation's usual distance to its three nearest anions, and their means are over the cations. The mean bond length averages each kind of bond's median. The formation energy is from the elements' crystals and molecules, whose runs had their own cutoff and k-meshes, with no correction. The electrons' responses are plain r²SCAN's. The spectrum is of independent electrons on a finer mesh, with the empty bands raised by HSE06's shift. Tauc's line is fitted where α is 30,000 to 200,000 per cm, and no gap is given where it ends well below the cells' lowest transitions. The index is at 633 nm, from ε∞ in a finite field, with that spectrum's dispersion.", "check_against_measurements": {"summary": "Against measurements on dense films and bulk glasses of oxides and oxynitrides, this method's mean error, and its root-mean-square error in a change, were: density 1% low and 5% (45 cases); Young's modulus 18% low and 21% (29 cases); index 1% high and 3% (34 cases); dielectric constant κ 3% low and 37% (76 cases); Tauc gap 13% low and 23% (31 cases, and 1 with no value). Over amorphous materials of all sorts, they were 1% high and 2% for 50 bond lengths, and 1% high and 13% for 53 coordination numbers. No formation energy or thermal conductivity was compared.", "properties": {"density": {"bar": "met", "least_change_taken_as_resolved": "12%"}, "Young's modulus": {"bar": "missed, with an error in a change of 21% (23% among films), against a bar of 11% and 64% for predicting no change", "least_change_taken_as_resolved": "26%"}, "refractive index": {"bar": "missed, with an error in a change of 4.1% among films, against a bar of 3.5% and 19% for predicting no change", "least_change_taken_as_resolved": "7%"}, "dielectric constant κ": {"bar": "missed, with an error in a change of 37% (45% among films), against a bar of 15% and 90% for predicting no change", "least_change_taken_as_resolved": "57%"}, "Tauc gap": {"bar": "missed, with an error in a change of 23%, against a bar of 9% and 39% for predicting no change", "least_change_taken_as_resolved": "26%"}, "mean bond length": {"bar": "missed, with an error in a change of 2.7% among films, against a bar of 2% and 22% for predicting no change", "least_change_taken_as_resolved": "4%"}, "mean coordination number": {"bar": "missed, with an error in a change of 13% (15% among films), against a bar of 10% and 69% for predicting no change", "least_change_taken_as_resolved": "17%"}}}, "known_limit": "In the comparison with measurements, five of nine films with much La or Zr had a calculated κ of 1.6 to 1.8 times the measured one, though two of LaLuO₃ had a third too little. So a rise in κ that comes from adding either may not be real.", "atoms_in_the_cell": {"Ga": 6, "O": 67, "Zr": 29}, "density_g_per_cm3": 5.442, "youngs_modulus_gpa": 127.04, "mean_coordination": 6.143, "mean_bond_length_angstrom": 2.096, "formation_energy_ev_per_atom": -3.406, "static_dielectric_constant": 22.368, "refractive_index": 2.145, "tauc_gap_ev": 5.085, "bulk_modulus_gpa": 118.833, "shear_modulus_gpa": 48.055, "electronic_dielectric_constant": 4.448, "hse06_gap_between_levels_at_gamma_ev": 5.128, "failures": [], "structure_from_the_learned_potential": {"cubic_cell_side_angstrom": 10.833, "positions_angstrom": {"Ga": [[6.307, 5.224, 6.547], [10.592, 1.742, 10.611], [7.972, 1.508, 8.661], [8.868, 4.351, 9.761], [6.603, 9.935, 6.89], [2.531, 10.691, 6.349]], "O": [[3.094, 6.616, 1.236], [5.24, 8.389, 0.943], [5.128, 5.701, 10.702], [3.387, 0.225, 7.981], [5.062, 3.029, 0.039], [5.45, 0.068, 5.832], [1.022, 3.308, 4.794], [3.721, 2.901, 8.417], [5.054, 6.549, 5.857], [1.174, 2.767, 7.313], [9.77, 8.175, 9.114], [10.802, 8.289, 6.719], [3.467, 4.236, 5.352], [0.553, 10.048, 9.363], [6.573, 5.643, 8.36], [2.309, 6.532, 5.862], [7.029, 1.709, 2.167], [1.444, 5.111, 8.326], [10.781, 5.8, 6.229], [6.692, 0.145, 0.101], [9.157, 0.707, 9.932], [8.752, 3.872, 3.353], [6.926, 5.002, 4.736], [9.308, 3.554, 6.096], [2.836, 4.729, 2.927], [1.578, 1.462, 10.257], [8.77, 9.094, 0.83], [7.522, 3.162, 9.282], [4.52, 2.738, 2.548], [2.823, 4.53, 10.489], [9.247, 7.243, 4.422], [9.252, 5.75, 8.594], [10.585, 7.584, 1.865], [3.966, 5.901, 8.367], [2.072, 7.374, 3.422], [8.107, 5.315, 0.324], [1.639, 1.97, 2.682], [7.737, 6.604, 6.304], [0.814, 6.709, 10.503], [7.39, 7.379, 2.669], [8.235, 10.449, 3.049], [5.816, 5.083, 2.302], [10.704, 10.471, 1.314], [10.474, 3.351, 9.7], [10.331, 1.369, 4.136], [3.901, 8.582, 9.414], [3.241, 1.414, 5.506], [2.076, 8.992, 0.504], [9.772, 2.012, 1.424], [10.753, 9.277, 4.017], [7.008, 9.212, 4.998], [0.55, 4.247, 1.35], [5.784, 8.541, 7.812], [0.085, 5.462, 3.671], [3.069, 9.017, 5.992], [2.52, 10.12, 3.106], [8.199, 9.3, 7.559], [5.081, 10.662, 2.677], [5.761, 3.54, 7.104], [6.371, 0.699, 8.104], [4.13, 10.817, 0.025], [0.709, 0.104, 6.514], [1.99, 7.736, 8.39], [9.172, 0.973, 7.287], [4.762, 7.613, 3.545], [7.046, 7.806, 10.07], [6.186, 2.198, 4.692]], "Zr": [[10.516, 1.965, 6.061], [6.744, 3.489, 3.277], [1.81, 3.253, 9.232], [0.49, 7.485, 4.885], [4.127, 4.481, 1.278], [3.851, 7.758, 7.317], [10.74, 8.676, 0.088], [0.193, 6.732, 8.169], [6.445, 0.246, 3.99], [9.101, 5.186, 5.003], [10.696, 3.256, 2.894], [10.145, 9.939, 7.754], [7.868, 7.303, 8.297], [6.634, 7.352, 4.562], [2.529, 10.337, 9.721], [6.723, 6.551, 0.879], [5.224, 4.267, 9.108], [0.736, 0.077, 3.029], [9.094, 8.589, 2.862], [8.479, 0.348, 1.134], [3.546, 6.168, 4.316], [2.877, 6.657, 9.975], [1.104, 6.056, 1.852], [2.988, 2.731, 3.963], [4.832, 1.747, 6.942], [5.681, 9.316, 10.09], [5.244, 1.265, 1.101], [3.519, 8.705, 2.143], [1.659, 4.531, 6.333]]}}, "structure_relaxed_by_dft": {"cubic_cell_side_angstrom": 10.807, "positions_angstrom": {"Ga": [[6.345, 5.211, 6.52], [10.547, 1.641, 10.524], [7.878, 1.548, 8.621], [8.852, 4.331, 9.75], [6.53, 9.933, 6.868], [2.41, 10.693, 6.342]], "O": [[3.123, 6.532, 1.202], [5.312, 8.339, 0.979], [5.259, 5.629, 10.694], [3.351, 0.053, 7.94], [5.039, 2.966, 0.014], [5.305, 10.778, 5.769], [1.067, 3.358, 4.78], [3.678, 2.883, 8.292], [5.061, 6.545, 5.836], [1.154, 2.8, 7.305], [9.662, 8.136, 9.171], [10.685, 8.369, 6.871], [3.536, 4.201, 5.325], [0.528, 9.99, 9.414], [6.553, 5.646, 8.323], [2.461, 6.509, 5.887], [6.966, 1.655, 2.213], [1.463, 5.136, 8.355], [0.117, 5.878, 6.163], [6.663, 0.144, 0.058], [9.113, 0.6, 9.799], [8.666, 3.762, 3.347], [6.945, 5.005, 4.731], [9.366, 3.695, 6.068], [2.813, 4.697, 2.902], [1.582, 1.423, 10.206], [8.697, 9.01, 0.921], [7.449, 3.176, 9.327], [4.518, 2.72, 2.534], [2.991, 4.494, 10.329], [9.59, 7.294, 4.503], [9.222, 5.706, 8.536], [10.589, 7.565, 1.902], [3.964, 5.961, 8.294], [2.085, 7.302, 3.429], [8.199, 5.343, 0.366], [1.642, 2.003, 2.597], [7.768, 6.672, 6.236], [0.775, 6.663, 10.472], [7.535, 7.243, 2.803], [8.228, 10.423, 3.082], [5.781, 5.094, 2.36], [10.626, 10.455, 1.284], [10.414, 3.267, 9.609], [10.363, 1.415, 4.091], [3.892, 8.478, 9.447], [3.142, 1.404, 5.479], [2.049, 8.897, 0.526], [9.663, 2.0, 1.32], [0.034, 9.403, 4.053], [7.051, 9.21, 5.007], [0.667, 4.171, 1.208], [5.709, 8.524, 7.779], [10.74, 5.239, 3.44], [2.607, 8.938, 5.893], [2.553, 10.119, 3.05], [8.094, 9.342, 7.645], [5.076, 10.559, 2.647], [5.784, 3.54, 7.104], [6.286, 0.758, 8.005], [4.091, 10.708, 0.067], [0.601, 0.188, 6.623], [1.966, 7.765, 8.368], [9.049, 1.073, 7.211], [4.757, 7.634, 3.535], [7.023, 7.751, 10.038], [6.063, 2.163, 4.764]], "Zr": [[10.472, 2.033, 6.028], [6.687, 3.464, 3.332], [1.784, 3.236, 9.223], [0.773, 7.794, 5.134], [4.152, 4.47, 1.256], [3.78, 7.751, 7.288], [10.648, 8.613, 0.127], [0.151, 6.725, 8.192], [6.396, 0.215, 3.984], [9.171, 5.265, 4.89], [10.626, 3.247, 2.78], [10.004, 10.043, 7.879], [7.834, 7.288, 8.256], [6.577, 7.359, 4.574], [2.507, 10.217, 9.696], [6.794, 6.558, 0.933], [5.18, 4.252, 9.077], [0.786, 0.139, 2.944], [9.188, 8.575, 2.994], [8.418, 0.299, 1.158], [3.586, 6.123, 4.255], [2.828, 6.622, 9.933], [1.09, 5.993, 1.853], [2.95, 2.744, 3.932], [4.821, 1.787, 6.812], [5.679, 9.25, 10.06], [5.205, 1.243, 1.084], [3.545, 8.701, 2.096], [1.731, 4.542, 6.349]]}}, "run_times": ["melt and quench on the learned potential PET-MAD-S 1.6 (with VASP's single points, to correct its pressure), 6 runs (99 to 102 atoms): 6,680 to 15,645 s each on 4 vCPUs (AMD EPYC).", "r²SCAN+rVV10 relaxation in VASP, 6 runs (99 to 102 atoms): 601 to 1,948 s each on 16 vCPUs (AMD EPYC, Intel Xeon).", "r²SCAN response to a field in VASP, 4 runs (99 to 102 atoms): 1,029 to 4,419 s each on 16 vCPUs (AMD EPYC, Intel Xeon).", "r²SCAN+rVV10 force constants in VASP, 4 runs (99 to 102 atoms): 896 to 1,665 s each on 16 vCPUs (AMD EPYC, Intel Xeon).", "r²SCAN+rVV10 elastic constants in VASP, 6 runs (99 to 102 atoms): 1,460 to 1,878 s each on 16 vCPUs (AMD EPYC, Intel Xeon).", "HSE06 levels in VASP, 4 runs (99 to 102 atoms): 299 to 469 s each on 16 vCPUs (AMD EPYC).", "r²SCAN optical spectrum in VASP, 4 runs (99 to 102 atoms): 683 to 1,044 s each on 16 vCPUs (AMD EPYC, Intel Xeon)."]}